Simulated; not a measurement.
{"formula": "CuCdAlTe3", "space_group": "Cm", "property": "point defect", "of": {"defect": "Mg on Al's site"}, "method": {"name": "HSE06 supercell at one k-point, with the atoms held where r²SCAN+rVV10 left them after a search in PBEsol, and corrected for its size", "program": "VASP 6.6.1, with our DFT code for the band gap and the permittivities, and pydefect 0.10.1 for the correction", "known_error": "Only two deep acceptors' levels were checked, which were 0.06 and 0.13 eV deeper than measured."}, "notes": ["Charges from +1 to −1 were calculated, in a supercell of 48 atoms whose images lie 10.7 Å apart. There, at one mean-value k-point, away from Γ, VASP relaxed eight defect structures with PBEsol, and then, with r²SCAN+rVV10, the best at each charge that the defect held. A relaxation stops, often at its first step in the second functional, once it is predicted to gain under 4 meV more in the first or 8 meV in the second, and that gain is counted. One that runs out of steps may have up to 50 meV left. The size correction (after Kumagai and Oba) uses a static permittivity of 10.5 to 10.7 by axis.", "Only the nearest neighbours are listed, so longer bonds may be left out.", "The remaining notes are on the crystal's structure and ground state.", "r²SCAN+rVV10 puts Cu's and Ag's filled d levels too high, so such a compound's gap is typically 0.6 to 1.1 eV too narrow, and can close."], "caution": "Some of these results are doubtful; see the notes after them.", "structure": {"cell": {"a": 14.451, "b": 4.342, "c": 6.21, "beta": 115.33}, "sites": [["Cu", "2a", 0, 0, 0], ["Cd", "2a", 0.3326, 0, 0.3168], ["Al", "2a", 0.6598, 0, 0.6341], ["Te", "2a", 0.1513, 0, 0.8802], ["Te", "2a", 0.5046, 0, 0.2199], ["Te", "2a", 0.8347, 0, 0.606]], "relaxed_in": "r²SCAN+rVV10", "starting_structure": "a calculated one, made by putting other elements into a structure from the Materials Project or the Crystallography Open Database and relaxing it with the learned potential PET-OMat"}, "values": {"host_band_gap_eV": 1.51, "stable_charges": [0, -1], "further_charges_may_be_stable": true, "transition_levels": [{"charges": "0/-1", "above_valence_band_eV": null, "below_conduction_band_eV": null}]}, "ground_state": {"method": "r²SCAN+rVV10", "program": "our DFT code", "energy_above_hull_meV_per_atom": 16, "magnetic_order": "none"}, "repeats": [{"of": "the study of a defect in HSE06", "report": ["Where the record gives no value, any figure that this repeat has for it isn't a value either.", "Our DFT code repeated one HSE06 run for each charge that counts, on the structure that was picked from VASP's runs, with its own PAW files. Counting from the valence-band top, it has (0/−1) not settled (not settled). VASP's values are in brackets. The gap, the step from the supercell's k-point to the true valence-band top and the permittivity weren't repeated. Our DFT code's orbitals weren't examined, so VASP's runs decide which states count.", "These further numbers aren't settled. By our DFT code's own states, at 0 and −1, (0/−1) lies 0.09 eV inside the valence band.", "The repeat doesn't remove any doubt that the notes give."], "run_times": {"this_calculation": ["Our DFT code, HSE06 single point, 3 runs (48 atoms, 1 k-point): from 75 s (charged cell) to 3.1 min (spin-polarised) on 16 vCPUs (AMD EPYC), summing to 5.7 min.", "pydefect, finite-size charge corrections: 2 s on 4 vCPUs (Intel Xeon).", "Our DFT code, r²SCAN+rVV10 single point with band energies (6 atoms, 135 k-points, bands at 26 k-points): 19 s on 4 vCPUs (AMD EPYC).", "Together these used 92 vCPU-minutes."]}}], "notes_on_the_results": {"notes": ["VASP then ran HSE06 on two of the defect's structures and on the perfect cell, with the atoms held. Those are the states that were stable in r²SCAN or might become so, and the hybrid hasn't tested any other charge. The valence-band top is the perfect cell's highest level, moved by r²SCAN's step from its k-point to the true top, and the gap of 1.5 eV is HSE06's by our DFT code. These values leave out spin–orbit coupling, which narrows the ground state's gap by 0.10 eV.", "As the Fermi level rises through the gap, the defect's charge goes from 0 to −1. (0/−1) isn't settled: at a charge of 0, the search for a trapped hole found only one that has at most a quarter of its orbital on any one atom, and whose depth this method can't give. It isn't known whether the defect can turn positive.", "Counting from the valence-band top, the study from r²SCAN+rVV10's energies, in the same gap, has (0/−1) not settled.", "At a charge of −1, it has 4 Te at 2.69 to 2.80 Å, where Al had 4 Te at 2.59 to 2.69 Å.", "These further numbers aren't settled. By HSE06's own states, at 0 and −1, (0/−1) lies 0.09 eV inside the valence band."]}, "run_times": {"this_property": ["Our DFT code, r²SCAN single point, 2 runs (6 atoms): 11 s (48 k-points) and 22 s (243 k-points) on 4 vCPUs (AMD EPYC).", "Our DFT code, r²SCAN single point with band energies, 3 runs (6 atoms): from 10 s (48 k-points, bands at 5 k-points) to 23 s (48 k-points, bands at 110 k-points) on 4 vCPUs (AMD EPYC), summing to 46 s.", "Our DFT code, HSE06 single point with band energies (6 atoms, 72 k-points, bands at 1 k-point): 59 s on 16 vCPUs (AMD EPYC).", "Our DFT code, r²SCAN DFPT Γ-point phonons, permittivity and Born charges with their ground state (6 atoms, 135 k-points, further k-points of its own for the field's response): 52 s on 16 vCPUs (AMD EPYC).", "pydefect, finite-size charge corrections, 15 runs: 2 to 3 s each on 4 vCPUs, summing to 35 s.", "Its runs, timed or not, include those on the perfect crystal, and the semilocal search for the defect's structures."]}}